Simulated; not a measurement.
{"formula": "NaYbP2S6", "space_group": "P-1", "property": "relaxed structure and ground state", "method": {"name": "PBE", "program": "dft", "in_general": "The crystal is relaxed with density functional theory in a plane-wave PAW code, using PBE, a GGA functional, with spin. DFT starts from a learned potential's guess (PET-MAD or PET-OMat) where that lies near the starting structure, and from the starting structure too where the guess goes far. A few collinear magnetic orders are tried wherever a moment survives, and the relaxation keeps the starting symmetry unless such an order lowers it. All this is at 0 K, for perfectly ordered crystals, without zero-point energy, spin–orbit coupling, a Hubbard U or long-range dispersion forces.", "caveats": ["The ground state's runs didn't search the filling of the open d or f shell, so a state of lower energy, perhaps with a gap, may have been missed."]}, "notes": ["Yb's 4f electrons are in the valence. Functionals often place such levels poorly, and we haven't tested PBE on them."], "values": {"volume_Å3_per_atom": 23.49, "density_g_per_cm3": 3.18, "formation_energy_eV_per_atom": -0.801, "band_gap_eV": 0.0, "magnetic_order": "ferromagnetic", "net_spin_moment_μB_per_formula_unit": 0.97, "largest_atomic_spin_moment_μB": 0.52}, "structure": {"cell": {"a": 7.034, "b": 7.262, "c": 9.225, "alpha": 86.5, "beta": 87.64, "gamma": 88.55}, "sites": [["Na", "2i", 0.0305, 0.1044, 0.2112], ["Yb", "2i", 0.4838, 0.6163, 0.2464], ["P", "2i", 0.1505, 0.5374, 0.529], ["P", "2i", 0.4351, 0.8922, 0.9354], ["S", "2i", 0.1465, 0.5368, 0.7493], ["S", "2i", 0.2089, 0.7959, 0.0613], ["S", "2i", 0.2036, 0.7852, 0.4248], ["S", "2i", 0.3307, 0.338, 0.4529], ["S", "2i", 0.3591, 0.313, 0.0655], ["S", "2i", 0.3695, 0.0216, 0.7427]], "relaxed_in": "PBE", "starting_structure": "a measured one from the Crystallography Open Database", "before_relaxation": {"space_group": "P-1", "cell": {"a": 6.824, "b": 7.037, "c": 9.107, "alpha": 87.17, "beta": 87.62, "gamma": 88.3}, "sites": [["Na", "2i", 0.0317, 0.1023, 0.2323], ["Yb", "2i", 0.4727, 0.6186, 0.2441], ["P", "2i", 0.15, 0.536, 0.5269], ["P", "2i", 0.4341, 0.8913, 0.9355], ["S", "2i", 0.153, 0.5268, 0.7489], ["S", "2i", 0.2023, 0.7959, 0.059], ["S", "2i", 0.2029, 0.7916, 0.4293], ["S", "2i", 0.3329, 0.3335, 0.4425], ["S", "2i", 0.3536, 0.3193, 0.0595], ["S", "2i", 0.3762, 0.0191, 0.7402]]}}, "measured": ["Measured at an unlisted temperature: a = 6.824 Å, b = 7.037 Å, c = 9.107 Å, α = 87.17°, β = 87.62° and γ = 88.30° (Goh et al., Journal of Solid State Chemistry 160, 195, 2001; COD 1526108). The relaxed volume is 7.7% larger. In the measured cell, the relaxed fractional coordinates put every atom within 0.20 Å of its measured place."], "notes_on_the_results": {"notes": ["Relaxed NaYbP₂S₆: space group P-1, 20 atoms in the primitive cell, 23.49 Å³ per atom, 3.18 g/cm³", "Neighbours: Na has 6 S at 2.90 to 3.20 Å [1 more S at 3.65 Å]. Yb has 8 S at 2.80 to 3.15 Å. P1 and P2 have 3 S at 2.02 to 2.05 Å and 1 P at 2.26 to 2.29 Å. S1, S3 and S6 have 1 P at 2.02 to 2.03 Å, 1 Yb at 2.80 to 2.86 Å and 1 Na at 2.90 to 3.20 Å. S2 has 1 P at 2.04 Å, 1 Yb at 2.87 Å and 2 Na at 2.93 and 3.12 Å. S4 has 1 P at 2.04 Å and 2 Yb at 2.89 and 3.15 Å. S5 has 1 P at 2.05 Å, 2 Yb at 3.01 and 3.06 Å and 1 Na at 3.02 Å. The shortest Yb–P distance is 3.42 Å.", "DFT ends in this structure both from the starting structure and from a learned potential's guess.", "Formation energy: −0.801 eV per atom, from bcc Na (space group Im-3m), fcc Yb (space group Fm-3m), black P (space group Cmce; measured enthalpies usually start from red P or else from white P, which lies higher) and orthorhombic S₈ (space group Fddd).", "Magnetism: ferromagnetic, with a net moment of 0.97 μB per formula unit (μ₀M = 0.048 T). The moments within atomic spheres, whose radii are about 0.4 of each atom's shortest bond and so grow with it, are Yb 0.52, S1 0.03, S2 0.03, S3 0.08, S4 0.03 μB.", "This is the lowest state found from 18 collinear starts. On the structure relaxed from parallel spins, rougher runs with fewer k-points give the states these energies in meV per Yb, by the share of Yb–Yb pairs that are opposed: parallel, 0; none at 4.89 Å, none at 4.94 Å, none at 6.98 Å and all at 7.03 Å, +4.3; none at 4.89 Å, all at 4.94 Å, none at 6.98 Å and none at 7.03 Å, +4.4; none at 4.89 Å, none at 4.94 Å, all at 6.98 Å and none at 7.03 Å, +4.9; all at 4.89 Å, none at 4.94 Å, none at 6.98 Å and all at 7.03 Å, +6.1. With the full k-points, and relaxed only where that promised a gain, the best other state lies 4.0 meV per Yb higher. The list leaves out further states, from +6.4 up.", "Band gap (PBE): none, so it is a metal. The density of states at the Fermi level, averaged over about 0.1 eV, is 0.99 per eV per atom. Its spin polarisation is 81%, in favour of the minority spin. It is on the verge of being a half-metal, and isn't counted as one: the majority spin has a gap of 2.79 eV, with the Fermi level within 0.05 eV of its lower edge."]}, "run_times": {"this_calculation": ["PBE single point, 2 runs (20 atoms, 24 k-points, spin-polarised): 2.4 to 2.9 min each on 4 vCPUs (Intel Xeon).", "PBE single point, 26 runs: from 6 s (20 atoms, 72 k-points, light settings) to 9.1 min (40 atoms, 36 k-points, spin-polarised, light settings) on 16 vCPUs, summing to 41 min.", "PBE relaxation, 2 runs (20 atoms, spin-polarised): 4.7 min (36 k-points, 9 steps) and 16 min (90 k-points, 10 steps) on 16 vCPUs (Intel Xeon).", "PBE single point with band energies, 2 runs (20 atoms, 216 k-points, spin-polarised): 4.1 min (bands at 36 k-points) and 4.3 min (bands at 274 k-points) on 16 vCPUs (Intel Xeon).", "Together these used 19 vCPU-hours."]}}